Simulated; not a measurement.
{"formula": "LaYSb2O8", "space_group": "I-4", "property": "effective masses", "method": {"name": "r²SCAN without spin–orbit coupling or phonons, as the bare bands' conductivity masses, averaged over each edge's carriers at 300 K", "program": "The DFT code and BoltzTraP2 26.3.1", "known_error": "We have no test on bands as narrow as its holes', whose masses depend strongly on the functional, and whose real carriers often hop as small polarons, while in our tests the electrons' masses of 12 semiconductors were 8% off HSE06's."}, "notes": ["A carrier's mass is the harmonic mean over directions.", "The distance to the next band is the least at one k-point, among the states within 0.1 eV of the edge.", "Coordinates of k are in the reciprocal axes of the conventional cell.", "The remaining notes are on the crystal's structure and ground state.", "The gap in r²SCAN is typically 20 to 30% too narrow, by our tests."], "caution": "Some of these results are doubtful; see the notes after them.", "structure": {"cell": {"a": 5.32, "c": 11.421}, "sites": [["La", "2a", 0, 0, 0], ["Y", "2c", 0, 0.5, 0.25], ["Sb", "2b", 0, 0, 0.5], ["Sb", "2d", 0, 0.5, 0.75], ["O", "8g", 0.1637, 0.2512, 0.4104], ["O", "8g", 0.1811, 0.7484, 0.8335]], "relaxed_in": "r²SCAN", "starting_structure": "a calculated one from the Alexandria database"}, "values": {"electron_mass_mₑ": 0.47, "electron_masses_by_direction_mₑ": {"in the ab plane": 0.46, "along c": 0.5}, "electron_density_of_states_mass_mₑ": 0.46, "effective_density_of_conduction_states_at_300_K_per_cm3": 7.8e+18, "conduction_bottom_at": "Γ", "distance_to_the_next_conduction_band_eV": 1.92, "hole_mass_mₑ": 5.5, "hole_masses_by_direction_mₑ": {"in the ab plane": 5.5, "along c": 5.7}, "hole_density_of_states_mass_mₑ": 12, "effective_density_of_valence_states_at_300_K_per_cm3": 1e+21, "valence_top_at": "near k = (0.59, 0.03, 0)", "distance_to_the_next_valence_band_eV": 0.0}, "ground_state": {"method": "r²SCAN", "program": "dft", "energy_above_hull_meV_per_atom": 69, "magnetic_order": "none"}, "notes_on_the_results": {"notes": ["HSE06 puts the valence top at Γ, so the holes' masses may differ from these."]}, "run_times": {"this_property": ["r²SCAN single point with band energies, 2 runs (12 atoms, 75 k-points): 9 s (bands at 1 k-point) and 20 s (bands at 67 k-points) on 4 vCPUs (AMD EPYC).", "r²SCAN single point with band energies, 4 runs (12 atoms, 75 k-points): from 14 s (bands at 136 k-points) to 20 s (bands at 291 k-points) on 16 vCPUs (AMD EPYC), summing to 63 s.", "BoltzTraP2, band interpolation and Boltzmann transport (12 atoms, 6 bands, 454 irreducible k-points): 14 s on 4 vCPUs (AMD EPYC).", "Together these used 20 vCPU-minutes."]}}